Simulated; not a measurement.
{"formula": "VS4I", "space_group": "P-1", "property": "plasma frequency and Fermi velocity", "method": {"name": "r²SCAN+rVV10", "program": "The DFT code and BoltzTraP2 26.3.1", "known_error": "In our tests on 28 metals, its plasma frequencies missed the measured ones by 13% in the median and were mostly too high, most of all in the magnets Fe and FeSn, at 1.7 and 2.6 times the measured."}, "notes": ["BoltzTraP2 interpolated the bands from 7952 irreducible k-points. The sums over the Fermi surface are at 300 K, without spin–orbit coupling. The plasma frequency is Drude's, unscreened. All electrons are taken to have one mean free path λ, which isn't calculated. Correlations that make electrons heavier are left out.", "These are the figures of the magnetic order that is given, and can change much with that order.", "The remaining notes are on the crystal's structure and ground state.", "Without a U, r²SCAN+rVV10 can turn an insulating sulfide or selenide with moments into a metal, as r²SCAN did GaV₄S₈ in our tests, though most such metals had no gap in HSE06 either.", "r²SCAN+rVV10 can give a metal moments that are too large, or that the real one lacks, and can choose the wrong order."], "caution": "Some of these results are doubtful; see the notes after them.", "values": {"plasma_frequency_eV": 1.33, "rms_fermi_velocity_1e5_m_per_s": 2.51, "resistivity_times_mean_free_path_1e-16_ohm_m2": 93.0, "lowest_plasma_frequency_eV": 0.17, "highest_plasma_frequency_eV": 2.23, "resistivity_times_mean_free_path_along_best_axis_1e-16_ohm_m2": 37.0, "resistivity_times_mean_free_path_along_worst_axis_1e-16_ohm_m2": null}, "structure": {"cell": {"a": 6.062, "b": 6.87, "c": 7.608, "alpha": 96.54, "beta": 102.5, "gamma": 101.17}, "sites": [["V", "2i", 0.2505, 0.0007, 0.4994], ["S", "2i", 0.0186, 0.8484, 0.6861], ["S", "2i", 0.0839, 0.2817, 0.5816], ["S", "2i", 0.4193, 0.9548, 0.2398], ["S", "2i", 0.4757, 0.7676, 0.6027], ["I", "2i", 0.2514, 0.4774, 0.0223]], "relaxed_in": "r²SCAN+rVV10", "starting_structure": "a calculated one from the Open Quantum Materials Database"}, "ground_state": {"method": "r²SCAN+rVV10", "program": "dft", "energy_above_hull_meV_per_atom": 20, "magnetic_order": "antiferromagnetic"}, "notes_on_the_results": {"notes": ["The plasma frequency is 2.23 eV along a, 0.55 at 5° from [01−1] and 0.17 at 18° from [111], with a root mean square of 1.33. On their own k-mesh, these sums have 0.27 states per eV and atom at the Fermi level.", "The resistivity times λ is 37.0 × 10⁻¹⁶ Ω m² along a, 218 at 5° from [01−1] and 1500 at 18° from [111], with a harmonic mean of 93.0. A product of over 999 isn't given as a value, since it is only rough, and the k-mesh's noise can make it far too low.", "These figures aren't quite converged: between the two densest k-meshes that were used, the lowest, the middle and the highest plasma frequency differ by 0.01, 0.01 and 0.13 eV, and their root mean square by 5%.", "A plasma frequency under 0.2 eV may be mostly the k-mesh's noise.", "Its free electrons move almost only along one direction. Such a metal often opens a gap by a Peierls distortion, which needs a larger cell or less symmetry than the relaxation allows."]}, "run_times": {"this_property": ["r²SCAN+rVV10 single point with band energies, 21 runs (12 atoms, 320 k-points, spin-polarised): from 47 s (bands at 141 k-points) to 4.0 min (bands at 883 k-points) on 16 vCPUs, summing to 50 min.", "BoltzTraP2, band interpolation and Boltzmann transport, 4 runs (12 atoms, 4 bands): from 3 s (141 irreducible k-points) to 49 s (2,882 irreducible k-points) on 4 vCPUs (AMD EPYC), summing to 61 s.", "BoltzTraP2, band interpolation and Boltzmann transport (12 atoms, 4 bands, 7,952 irreducible k-points): 4.5 min on 32 vCPUs (AMD EPYC).", "Together these used 16 vCPU-hours."]}}